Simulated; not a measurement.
{"material": "I4/mcm TiSb₂(101) on Pnma Ru₂Si(001)", "family": "joints between two conductors", "design": {"substrate": "Ru2Si", "film": "TiSb2", "fit": 1}, "method": "One abrupt interface between two stoichiometric slabs in vacuum, at 0 K, with the film strained to the substrate. Indices are on the axes of each space group's standard setting. Each crystal was relaxed beforehand in r²SCAN+rVV10 in VASP. The learned potential PET-MAD ranked its faces and endings, and with D3 chose the arrangement, and but for magnetic metals and some other magnets set the film's thinning and inner displacements and each slab's far face, which DFT holds as they are. r²SCAN+rVV10 in our DFT code (PAW, 480 eV, dipole correction) relaxed up to 6 Å on each side of the interface, and the same atoms of each slab alone, for up to three pairs of endings. The values are those of the pair with the highest work of separation less the cost of its two cuts, which is the potential's less what the bare slabs gain in DFT.", "check_against_measurements": {"summary": "The works were compared with published values for 30 pairs. The 6 pairs of solid elements, whose values rest on estimated surface energies, were 0.27 J/m² off (root mean square), but the 24 of a metal on a carbide, nitride or boride, mostly measured as liquid drops and then raised by 28% (the median by which the solid metals' calculated surface energies exceed their liquids' measured surface tensions), were 1.3 J/m² too high on average, and their differences hardly beat predicting none (1.15 against 1.26 J/m²). The work functions of 41 faces, nearly all of elements, were 0.31 eV off, and 0.11 eV too low on average. Works between other compounds, and the distance, are unchecked. About a fifth of the library was added after this comparison: most of its magnets, ordered alloys and semimetals, every crystal of over 24 atoms, and those with Pr, Nd or a noble gas.", "properties": {"work of separation": {"bar": "missed, with an error in a change of 1.18 J/m², against a bar of 0.45 and 1.44 for predicting no change", "least_change_taken_as_resolved": "1.45 J/m²"}, "contact potential": {"bar": "missed, with an error in a change of 0.41 eV, against a bar of 0.30 and 0.82 for predicting no change", "least_change_taken_as_resolved": "0.45 eV"}}}, "warnings": ["Nothing tests how far the two crystals would react in time, or whether this interface could be grown. Other faces, endings or oxygen contents can give very different values."], "substrate": {"formula": "Ru2Si", "space_group": "Pnma", "lattice_lengths_A": [5.26, 4.004, 7.383], "face": "(001)", "cells_in_the_ending": 1, "outer_planes_before_relaxing": "RuSi, Ru at 1.1 Å, Ru at 1.6 Å, RuSi at 2.6 Å", "on_the_relaxed_bare_face": "each element's outermost atom lies at a depth of 0.0 Å for Ru and 0.1 Å for Si", "bare_work_function_eV": 4.7}, "film": {"formula": "TiSb2", "space_group": "I4/mcm", "lattice_lengths_A": [6.677, 6.677, 5.785], "face": "(101)", "cells_in_the_ending": 1, "outer_planes_before_relaxing": "Sb, Ti at 0.4 Å, Sb at 0.9 Å, Sb at 2.2 Å", "on_the_relaxed_bare_face": "each element's outermost atom lies at a depth of 0.0 Å for Sb and 0.6 Å for Ti", "note": "The lattice lengths are the unstrained crystal's, and the bare levels the strained film's.", "bare_work_function_eV": 4.49}, "fit": "3 cells of TiSb₂(101) on 4 of Ru₂Si(001), with [010] along [1-10], in 84.2 Å² and 150 atoms; the film is strained by −0.8% and −4.0% in the plane and +2.6% along its normal", "values": {"work_of_separation_J_per_m2": 2.52, "shortest_distance_across_A": 2.43, "contact_potential_eV": -0.21}, "standard_errors": {}, "definitions": {"work_of_separation_J_per_m2": "The energy to part the interface into two relaxed slabs, with the film still strained.", "shortest_distance_across_A": "The shortest distance between an atom of the substrate and one of the film.", "contact_potential_eV": "The film's work function less the substrate's, on the bare faces that join."}, "search": ["the learned potential PET-MAD, with D3's dispersion, relaxed 32 placings, and has a work of separation of 2.80 J/m² for this one", "Ru₂Si ends, before relaxing and in one cell of its face, in RuSi, Ru at 1.1 Å, Ru at 1.6 Å, RuSi at 2.6 Å", "TiSb₂ ends, before relaxing and in one cell of its face, in Sb, Ti at 0.4 Å, Sb at 0.9 Å, Sb at 2.2 Å"], "other_endings": [], "bonding": "shortest distance across 2.43 Å (Ti–Ru, the film's atom first); contacts within 1.17 times their covalent radii and 0.7 Å of both atoms' shortest: Ti–Ru 4.7 per nm² at 2.43–3.25 Å, Sb–Ru 13.1 per nm² at 2.54–2.84 Å, Ti–Si 4.7 per nm² at 2.57–2.98 Å, Sb–Si 2.4 per nm² at 2.69–2.76 Å", "structure": {"cell_A": [[4.004, 5.26, 0.0], [-12.011, 5.26, 0.0], [0.0, 0.0, 40.32]], "symbols": "Ru Si Ru Ru Si Ru Ru Si Ru Ru Si Ru Ru Si Ru Ru Si Ru Ru Si Ru Ru Si Ru Ru Si Ru Ru Si Ru Ru Si Ru Ru Si Ru Ru Si Ru Ru Si Ru Ru Si Ru Ru Si Ru Ru Si Ru Ru Si Ru Ru Si Ru Ru Si Ru Ru Si Ru Ru Si Ru Ru Si Ru Ru Si Ru Ru Si Ru Ru Si Ru Ru Si Ru Ru Si Ru Ru Si Ru Ru Si Ru Ru Si Ru Ru Si Ru Sb Ti Sb Sb Ti Sb Sb Ti Sb Sb Ti Sb Sb Ti Sb Sb Ti Sb Sb Ti Sb Sb Ti Sb Sb Ti Sb Sb Ti Sb Sb Ti Sb Sb Ti Sb Sb Ti Sb Sb Ti Sb Sb Ti Sb Sb Ti Sb Sb Ti Sb Sb Ti Sb", "substrate_atoms": 96, "positions_from_the_learned_potential_A": [[-9.01, 4.01, 6.65], [-5.01, 6.8, 6.76], [-11.01, 5.18, 7.42], [-7.01, 7.74, 7.92], [-5.0, 8.88, 8.92], [-5.0, 6.13, 9.1], [-7.01, 9.64, 9.98], [-7.01, 6.84, 10.27], [-5.01, 7.97, 11.15], [-5.0, 5.33, 11.68], [-7.01, 9.47, 12.52], [-7.01, 7.01, 12.76], [-5.0, 8.77, 13.73], [-5.0, 6.31, 13.97], [-11.01, 5.19, 14.81], [-7.0, 7.79, 15.39], [-5.02, 8.87, 16.25], [-5.05, 6.13, 16.49], [-6.98, 9.72, 17.38], [-7.01, 6.7, 17.77], [-5.06, 7.94, 18.62], [-5.24, 5.28, 19.25], [-6.95, 9.3, 19.67], [-7.16, 7.05, 20.2], [-5.01, 4.01, 6.65], [-1.0, 6.8, 6.76], [-7.0, 5.18, 7.42], [-3.01, 7.74, 7.92], [-5.0, 3.62, 8.92], [-1.0, 6.13, 9.1], [-7.01, 4.38, 9.98], [-3.0, 6.84, 10.27], [-5.01, 2.71, 11.15], [-1.0, 5.33, 11.68], [-7.01, 4.21, 12.52], [-3.0, 7.01, 12.76], [-5.0, 3.51, 13.73], [-1.0, 6.31, 13.97], [-7.01, 5.19, 14.81], [-3.01, 7.8, 15.32], [-4.99, 3.69, 16.24], [-0.99, 6.15, 16.44], [-7.04, 4.32, 17.37], [-3.03, 6.97, 17.57], [-5.0, 2.7, 18.53], [-0.86, 5.31, 18.97], [-7.07, 3.64, 19.63], [-3.03, 6.48, 20.01], [3.0, 4.01, 6.65], [-9.01, 6.8, 6.76], [1.0, 5.18, 7.42], [1.0, 2.48, 7.92], [-9.01, 8.88, 8.92], [-9.01, 6.13, 9.1], [1.0, 4.38, 9.98], [1.0, 1.58, 10.27], [-9.01, 7.97, 11.15], [-9.01, 5.33, 11.68], [1.0, 4.21, 12.52], [1.0, 1.75, 12.76], [-9.01, 8.77, 13.73], [-9.01, 6.31, 13.97], [1.0, 5.19, 14.81], [0.99, 2.55, 15.35], [-8.95, 8.99, 16.13], [-8.99, 6.11, 16.38], [1.05, 4.37, 17.32], [1.03, 1.61, 17.63], [-8.95, 7.99, 18.38], [-8.96, 5.37, 19.08], [1.07, 4.14, 19.65], [1.12, 1.86, 20.03], [-1.0, 4.01, 6.65], [-1.0, 1.54, 6.76], [-3.0, 5.18, 7.42], [-3.01, 2.48, 7.92], [-1.0, 3.62, 8.92], [-1.0, 0.87, 9.1], [-3.0, 4.38, 9.98], [-3.0, 1.58, 10.27], [-1.0, 2.71, 11.15], [3.0, 5.33, 11.68], [-3.0, 4.21, 12.52], [-3.0, 1.75, 12.76], [-1.0, 3.51, 13.73], [-1.0, 1.05, 13.97], [-3.0, 5.19, 14.81], [-3.0, 2.57, 15.41], [-1.04, 3.72, 16.23], [-1.0, 0.9, 16.48], [-3.03, 4.57, 17.48], [-3.0, 1.53, 17.72], [-0.99, 2.73, 18.51], [3.06, 5.39, 19.16], [-2.98, 3.94, 19.67], [-2.97, 1.67, 20.2], [-1.63, 4.4, 33.67], [1.12, 4.81, 33.09], [-4.07, 2.09, 32.92], [-2.64, 6.73, 31.55], [-8.07, 3.88, 30.93], [-0.06, 4.6, 30.49], [-4.01, 1.9, 29.2], [-2.67, 7.94, 28.74], [-2.73, 5.11, 28.27], [0.17, 4.44, 26.96], [-1.24, 6.88, 26.51], [-3.9, 7.66, 26.03], [-2.53, 4.94, 24.75], [0.15, 5.7, 24.36], [-5.31, 2.86, 23.84], [-3.85, 7.46, 22.35], [1.55, 4.66, 22.11], [-0.98, 5.88, 21.56], [-6.97, 4.4, 33.67], [-4.22, 4.81, 33.09], [-5.41, 7.35, 32.92], [-7.98, 6.73, 31.55], [2.61, 3.88, 30.93], [-5.4, 4.6, 30.49], [-5.35, 7.16, 29.2], [-8.01, 7.94, 28.74], [-8.06, 5.11, 28.27], [-5.17, 4.44, 26.96], [-6.54, 6.88, 26.52], [-9.2, 7.62, 26.02], [-7.85, 4.98, 24.73], [-5.17, 5.69, 24.31], [-6.56, 8.11, 23.62], [-9.07, 7.46, 22.12], [-3.7, 4.59, 22.06], [-6.31, 5.21, 21.73], [-8.3, 9.66, 33.67], [-9.56, 4.81, 33.09], [1.27, 2.09, 32.92], [-1.31, 1.47, 31.55], [-2.73, 3.88, 30.93], [-6.73, 9.86, 30.49], [1.33, 1.9, 29.2], [-1.34, 2.68, 28.74], [2.61, 5.11, 28.27], [-6.51, 9.7, 26.96], [0.13, 1.6, 26.47], [-2.56, 2.4, 26.09], [2.83, 4.9, 24.74], [-10.47, 5.66, 24.21], [0.15, 2.87, 23.85], [-2.34, 2.24, 22.67], [-9.09, 4.69, 21.54], [0.08, 0.24, 21.72]], "relaxed_positions_A": [[-9.01, 4.01, 6.65], [-5.01, 6.8, 6.76], [-11.01, 5.18, 7.42], [-7.01, 7.74, 7.92], [-5.0, 8.88, 8.92], [-5.0, 6.13, 9.1], [-7.01, 9.64, 9.98], [-7.01, 6.84, 10.27], [-5.01, 7.97, 11.15], [-5.0, 5.33, 11.68], [-7.01, 9.47, 12.52], [-7.01, 7.01, 12.76], [-5.0, 8.77, 13.73], [-5.0, 6.31, 13.97], [-11.01, 5.19, 14.81], [-6.99, 7.81, 15.38], [-5.01, 8.88, 16.25], [-5.02, 6.11, 16.5], [-6.97, 9.69, 17.39], [-7.01, 6.73, 17.67], [-5.06, 7.9, 18.59], [-5.19, 5.24, 19.29], [-6.99, 9.23, 19.71], [-7.16, 6.98, 20.12], [-5.01, 4.01, 6.65], [-1.0, 6.8, 6.76], [-7.0, 5.18, 7.42], [-3.01, 7.74, 7.92], [-5.0, 3.62, 8.92], [-1.0, 6.13, 9.1], [-7.01, 4.38, 9.98], [-3.0, 6.84, 10.27], [-5.01, 2.71, 11.15], [-1.0, 5.33, 11.68], [-7.01, 4.21, 12.52], [-3.0, 7.01, 12.76], [-5.0, 3.51, 13.73], [-1.0, 6.31, 13.97], [-7.01, 5.19, 14.81], [-3.0, 7.81, 15.34], [-5.0, 3.66, 16.26], [-0.99, 6.13, 16.48], [-7.04, 4.34, 17.4], [-3.02, 6.93, 17.61], [-5.0, 2.7, 18.55], [-0.91, 5.3, 18.96], [-7.05, 3.61, 19.66], [-3.03, 6.49, 20.08], [3.0, 4.01, 6.65], [-9.01, 6.8, 6.76], [1.0, 5.18, 7.42], [1.0, 2.48, 7.92], [-9.01, 8.88, 8.92], [-9.01, 6.13, 9.1], [1.0, 4.38, 9.98], [1.0, 1.58, 10.27], [-9.01, 7.97, 11.15], [-9.01, 5.33, 11.68], [1.0, 4.21, 12.52], [1.0, 1.75, 12.76], [-9.01, 8.77, 13.73], [-9.01, 6.31, 13.97], [1.0, 5.19, 14.81], [0.98, 2.56, 15.34], [-8.97, 8.98, 16.16], [-9.01, 6.12, 16.43], [1.04, 4.37, 17.35], [1.0, 1.59, 17.62], [-8.97, 7.95, 18.42], [-8.97, 5.26, 19.12], [1.04, 4.21, 19.71], [1.14, 1.91, 20.04], [-1.0, 4.01, 6.65], [-1.0, 1.54, 6.76], [-3.0, 5.18, 7.42], [-3.01, 2.48, 7.92], [-1.0, 3.62, 8.92], [-1.0, 0.87, 9.1], [-3.0, 4.38, 9.98], [-3.0, 1.58, 10.27], [-1.0, 2.71, 11.15], [3.0, 5.33, 11.68], [-3.0, 4.21, 12.52], [-3.0, 1.75, 12.76], [-1.0, 3.51, 13.73], [-1.0, 1.05, 13.97], [-3.0, 5.19, 14.81], [-3.01, 2.56, 15.39], [-1.04, 3.68, 16.26], [-1.0, 0.91, 16.51], [-3.02, 4.49, 17.43], [-2.99, 1.55, 17.7], [-1.01, 2.72, 18.57], [3.09, 5.36, 19.17], [-3.0, 3.92, 19.69], [-3.01, 1.62, 20.21], [-1.6, 4.4, 33.76], [1.15, 4.81, 33.17], [-4.04, 2.09, 33.0], [-2.61, 6.73, 31.63], [-8.04, 3.88, 31.01], [-0.03, 4.6, 30.58], [-3.98, 1.9, 29.28], [-2.64, 7.94, 28.82], [-2.7, 5.11, 28.36], [0.2, 4.44, 27.05], [-1.21, 6.89, 26.59], [-3.88, 7.69, 26.14], [-2.52, 4.96, 24.8], [0.14, 5.73, 24.42], [-5.34, 2.87, 23.88], [-3.89, 7.49, 22.41], [1.6, 4.68, 22.17], [-0.98, 5.84, 21.63], [-6.94, 4.4, 33.76], [-4.19, 4.81, 33.17], [-5.38, 7.35, 33.0], [-7.95, 6.73, 31.63], [2.64, 3.88, 31.01], [-5.37, 4.6, 30.58], [-5.32, 7.16, 29.28], [-7.98, 7.94, 28.82], [-8.04, 5.11, 28.36], [-5.14, 4.44, 27.05], [-6.53, 6.88, 26.62], [-9.18, 7.65, 26.13], [-7.84, 4.99, 24.79], [-5.17, 5.72, 24.38], [-6.62, 8.13, 23.87], [-8.98, 7.49, 22.13], [-3.7, 4.62, 22.11], [-6.3, 5.24, 21.75], [-8.27, 9.66, 33.76], [-9.53, 4.81, 33.17], [1.3, 2.09, 33.0], [-1.28, 1.47, 31.63], [-2.7, 3.88, 31.01], [-6.7, 9.86, 30.58], [1.35, 1.9, 29.28], [-1.31, 2.68, 28.82], [2.64, 5.11, 28.36], [-6.48, 9.7, 27.05], [0.14, 1.62, 26.58], [-2.54, 2.42, 26.16], [2.85, 4.94, 24.84], [-10.47, 5.7, 24.28], [0.17, 2.88, 23.86], [-2.35, 2.25, 22.7], [-9.1, 4.76, 21.49], [0.14, 0.25, 21.74]], "largest_force_eV_per_A": 0.047}, "run_times": ["structure search with the learned potential PET-MAD and D3 (150 atoms): 267 s on 16 vCPUs (AMD EPYC).", "r²SCAN+rVV10 relaxation of a slab in our DFT code, 3 runs (54 to 150 atoms): 250 to 850 s each on 16 vCPUs (Intel Xeon).", "r²SCAN+rVV10 single point of a slab in our DFT code (150 atoms): 342 s on 60 vCPUs (Intel Xeon).", "r²SCAN+rVV10 single point of a slab in our DFT code, 2 runs (54 to 96 atoms): 110 to 331 s each on 16 vCPUs (Intel Xeon)."]}